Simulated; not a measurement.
{"material": "amorphous B₅₃Mg₂₇Zr₂₀ oxide", "family": "silicate glasses and oxynitrides", "design": {"base": "B", "second": "Zr", "second_percent": 20, "third": "Mg", "third_percent": 27, "fourth": null, "fourth_percent": 0, "nitrogen": 0}, "nominal_atomic_percent": {"B": 21.5, "Mg": 10.95, "O": 59.43, "Zr": 8.11}, "method": "One cell of this glass, which learned potentials quenched from the melt and DFT then relaxed. One cell's values scatter about the glass's. Springs kept the hot anions from pairing. So fast a quench leaves more disorder than a real glass has, and the composition may really crystallise or unmix. VASP then calculated the cells in r²SCAN+rVV10 at one k-point, without spin. A cell counts as relaxed if no force is over 0.15 eV/Å. A learned potential proposes how the ions follow a strain or a field, and directions in which it slides are pinned. That can leave one cell's modulus a fifth too high. The moduli are Voigt's averages, an upper bound. Neighbours are counted within 1.32 times the cation's usual distance to its three nearest anions, and their means are over the cations. The mean bond length averages each kind of bond's median. The formation energy is from the elements' crystals and molecules, whose runs had their own cutoff and k-meshes, with no correction. The electrons' responses are plain r²SCAN's. The spectrum is of independent electrons on a finer mesh, with the empty bands raised by HSE06's shift. Tauc's line is fitted where α is 30,000 to 200,000 per cm, and no gap is given where it ends well below the cells' lowest transitions. The index is at 633 nm, from ε∞ in a finite field, with that spectrum's dispersion.", "check_against_measurements": {"summary": "Against measurements on dense films and bulk glasses of oxides and oxynitrides, this method's mean error, and its root-mean-square error in a change, were: density 1% low and 5% (45 cases); Young's modulus 18% low and 21% (29 cases); index 1% high and 3% (34 cases); dielectric constant κ 3% low and 37% (76 cases); Tauc gap 13% low and 23% (31 cases, and 1 with no value). Over amorphous materials of all sorts, they were 1% high and 2% for 50 bond lengths, and 1% high and 13% for 53 coordination numbers. No formation energy or thermal conductivity was compared.", "properties": {"density": {"bar": "met", "least_change_taken_as_resolved": "12%"}, "Young's modulus": {"bar": "missed, with an error in a change of 21% (23% among films), against a bar of 11% and 64% for predicting no change", "least_change_taken_as_resolved": "26%"}, "refractive index": {"bar": "missed, with an error in a change of 4.1% among films, against a bar of 3.5% and 19% for predicting no change", "least_change_taken_as_resolved": "7%"}, "dielectric constant κ": {"bar": "missed, with an error in a change of 37% (45% among films), against a bar of 15% and 90% for predicting no change", "least_change_taken_as_resolved": "57%"}, "Tauc gap": {"bar": "missed, with an error in a change of 23%, against a bar of 9% and 39% for predicting no change", "least_change_taken_as_resolved": "26%"}, "mean bond length": {"bar": "missed, with an error in a change of 2.7% among films, against a bar of 2% and 22% for predicting no change", "least_change_taken_as_resolved": "4%"}, "mean coordination number": {"bar": "missed, with an error in a change of 13% (15% among films), against a bar of 10% and 69% for predicting no change", "least_change_taken_as_resolved": "17%"}}}, "atoms_in_the_cell": {"B": 22, "Mg": 11, "O": 60, "Zr": 8}, "density_g_per_cm3": 3.28, "youngs_modulus_gpa": 97.781, "mean_coordination": 4.439, "mean_bond_length_angstrom": 1.831, "formation_energy_ev_per_atom": -2.901, "bulk_modulus_gpa": 86.91, "shear_modulus_gpa": 37.25, "failures": [], "structure_from_the_learned_potential": {"cubic_cell_side_angstrom": 10.366, "positions_angstrom": {"B": [[2.068, 2.008, 7.589], [1.424, 7.191, 8.527], [6.038, 4.001, 2.177], [8.731, 3.198, 2.247], [5.015, 0.49, 9.37], [5.479, 8.509, 8.253], [1.374, 2.748, 4.109], [9.394, 5.943, 8.987], [7.05, 7.098, 5.606], [2.589, 4.823, 4.857], [8.012, 8.142, 2.744], [9.871, 4.813, 0.795], [3.819, 8.716, 4.508], [2.013, 7.038, 4.053], [2.816, 6.961, 1.746], [8.35, 8.99, 0.478], [1.026, 0.587, 2.9], [1.015, 7.974, 6.155], [7.552, 8.883, 7.278], [4.786, 0.399, 3.497], [7.172, 4.746, 8.819], [9.808, 2.209, 5.805]], "Mg": [[7.961, 4.569, 6.316], [2.242, 4.323, 9.399], [3.837, 7.012, 6.371], [2.364, 9.573, 0.208], [6.016, 5.475, 4.254], [7.102, 1.341, 1.12], [7.516, 1.643, 7.807], [7.328, 6.297, 0.908], [4.602, 3.809, 6.741], [0.398, 8.657, 2.901], [3.354, 3.807, 2.305]], "O": [[6.685, 8.067, 2.91], [8.572, 7.908, 1.421], [8.201, 10.053, 7.378], [2.333, 6.307, 9.235], [9.259, 4.478, 1.979], [0.067, 6.48, 8.408], [6.2, 4.018, 5.573], [1.957, 0.634, 7.506], [5.82, 1.684, 6.615], [1.704, 5.716, 4.383], [4.546, 7.526, 8.238], [3.036, 2.513, 6.716], [4.148, 1.494, 8.784], [7.511, 0.551, 4.693], [7.84, 6.11, 5.162], [8.318, 5.391, 8.246], [7.901, 2.983, 3.277], [5.099, 9.835, 8.189], [4.424, 10.162, 0.111], [1.392, 2.83, 8.46], [8.994, 2.2, 1.309], [0.01, 8.757, 6.629], [2.483, 3.583, 4.159], [6.814, 8.218, 8.218], [9.247, 1.532, 8.837], [9.179, 5.745, 0.017], [0.002, 0.154, 3.684], [5.162, 3.554, 3.156], [6.463, 5.278, 2.307], [9.16, 9.139, 9.814], [4.218, 9.462, 3.393], [6.392, 5.28, 9.781], [10.11, 0.956, 6.224], [3.351, 7.965, 0.963], [1.85, 7.271, 6.986], [0.596, 4.196, 0.299], [1.742, 7.24, 2.587], [6.291, 3.182, 1.087], [7.66, 8.311, 6.031], [3.399, 5.748, 1.598], [3.425, 7.418, 4.283], [8.961, 8.381, 3.656], [5.672, 0.684, 2.528], [6.258, 1.22, 9.619], [4.503, 1.182, 4.55], [1.024, 0.515, 9.994], [6.85, 3.562, 8.278], [4.2, 4.564, 8.583], [1.493, 1.908, 3.01], [1.582, 10.056, 2.059], [5.709, 6.963, 5.619], [5.798, 7.471, 0.352], [1.363, 8.515, 9.038], [3.464, 3.392, 0.43], [3.579, 5.099, 5.697], [8.638, 2.787, 6.178], [7.286, 9.769, 0.859], [1.159, 7.989, 4.762], [0.357, 2.892, 4.98], [3.839, 9.184, 5.762]], "Zr": [[0.104, 2.167, 10.123], [9.034, 9.882, 5.179], [0.005, 10.014, 8.341], [4.319, 6.328, 9.89], [4.073, 0.7, 6.711], [5.393, 9.004, 1.52], [6.438, 2.255, 4.614], [5.115, 3.082, 9.74]]}}, "structure_relaxed_by_dft": {"cubic_cell_side_angstrom": 10.358, "positions_angstrom": {"B": [[2.04, 1.984, 7.536], [1.47, 7.206, 8.559], [6.047, 3.93, 2.121], [8.743, 3.164, 2.215], [5.002, 0.498, 9.381], [5.432, 8.469, 8.32], [1.312, 2.791, 4.011], [9.436, 5.941, 8.98], [7.03, 7.075, 5.622], [2.499, 4.859, 4.811], [7.971, 8.085, 2.775], [9.936, 4.786, 0.807], [3.81, 8.684, 4.555], [1.943, 7.075, 4.113], [2.808, 7.043, 1.853], [8.324, 8.948, 0.506], [0.956, 0.599, 2.858], [1.02, 8.003, 6.206], [7.522, 8.866, 7.324], [4.786, 0.374, 3.532], [7.242, 4.765, 8.775], [9.786, 2.202, 5.743]], "Mg": [[7.961, 4.558, 6.255], [2.286, 4.333, 9.214], [3.852, 6.935, 6.448], [2.373, 9.589, 0.222], [6.03, 5.497, 4.191], [7.085, 1.302, 1.084], [7.528, 1.614, 7.758], [7.338, 6.252, 0.885], [4.562, 3.761, 6.581], [0.346, 8.668, 2.884], [3.403, 3.934, 2.254]], "O": [[6.643, 8.011, 2.951], [8.532, 7.85, 1.441], [8.193, 10.03, 7.406], [2.368, 6.295, 9.26], [9.321, 4.432, 1.99], [0.125, 6.491, 8.437], [6.203, 4.013, 5.49], [1.936, 0.607, 7.499], [5.769, 1.749, 6.649], [1.568, 5.773, 4.484], [4.535, 7.463, 8.333], [2.996, 2.476, 6.644], [4.1, 1.525, 8.849], [7.479, 0.504, 4.778], [7.829, 6.112, 5.121], [8.362, 5.435, 8.2], [7.895, 2.916, 3.229], [5.033, 9.809, 8.216], [4.453, 10.176, 0.159], [1.38, 2.828, 8.407], [8.975, 2.19, 1.243], [10.34, 8.734, 6.703], [2.396, 3.665, 4.017], [6.784, 8.228, 8.28], [9.256, 1.524, 8.788], [9.205, 5.684, 0.009], [10.268, 0.17, 3.626], [5.154, 3.481, 3.089], [6.494, 5.204, 2.266], [9.153, 9.11, 9.844], [4.215, 9.428, 3.434], [6.438, 5.27, 9.734], [10.109, 0.954, 6.17], [3.323, 8.021, 1.032], [1.881, 7.303, 7.019], [0.684, 4.186, 0.303], [1.685, 7.273, 2.642], [6.283, 3.125, 1.013], [7.637, 8.276, 6.082], [3.464, 5.867, 1.813], [3.373, 7.4, 4.344], [8.93, 8.341, 3.676], [5.686, 0.665, 2.572], [6.282, 1.201, 9.549], [4.494, 1.166, 4.58], [1.041, 0.547, 10.004], [6.971, 3.552, 8.258], [4.282, 4.546, 8.369], [1.41, 1.931, 2.928], [1.552, 10.048, 2.055], [5.689, 6.919, 5.645], [5.759, 7.388, 0.428], [1.396, 8.523, 9.086], [3.697, 3.931, 0.307], [3.531, 5.079, 5.617], [8.6, 2.762, 6.115], [7.26, 9.723, 0.883], [1.135, 8.074, 4.813], [0.331, 2.909, 4.928], [3.872, 9.159, 5.806]], "Zr": [[0.109, 2.191, 10.077], [9.031, 9.832, 5.2], [10.348, 9.998, 8.38], [4.296, 6.172, 9.999], [4.06, 0.671, 6.726], [5.347, 8.952, 1.551], [6.447, 2.224, 4.587], [5.234, 3.112, 9.568]]}}, "run_times": ["melt and quench on the learned potential PET-MAD-S 1.6 (with VASP's single points, to correct its pressure), 6 runs (96 to 104 atoms): 5,389 to 5,740 s each on 4 vCPUs (AMD EPYC).", "r²SCAN+rVV10 relaxation in VASP, 6 runs (96 to 104 atoms): 192 to 719 s each on 16 vCPUs (AMD EPYC, Intel Xeon).", "r²SCAN response to a field in VASP, 4 runs (96 to 101 atoms): 526 to 4,315 s each on 16 vCPUs (AMD EPYC, Intel Xeon).", "r²SCAN+rVV10 force constants in VASP, 4 runs (96 to 101 atoms): 432 to 526 s each on 16 vCPUs (AMD EPYC, Intel Xeon).", "r²SCAN+rVV10 elastic constants in VASP, 4 runs (96 to 101 atoms): 574 to 4,139 s each on 16 vCPUs (AMD EPYC, Intel Xeon).", "HSE06 levels in VASP, 4 runs (96 to 101 atoms): 116 to 150 s each on 16 vCPUs (AMD EPYC, Intel Xeon).", "r²SCAN optical spectrum in VASP, 4 runs (96 to 101 atoms): 389 to 494 s each on 16 vCPUs (AMD EPYC, Intel Xeon).", "r²SCAN+rVV10 elastic constants in VASP, with no result, 2 runs: 940 to 1,005 s each on 16 vCPUs (AMD EPYC)."]}